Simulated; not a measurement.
{"material": "amorphous Al₀.₈Be₀.₂O₁.₄ on GaN", "family": "amorphous insulators on GaN and silicon carbide", "design": {"channel": "GaN", "host": "Al", "guest": "Be", "share": 0.2, "nitrogen": 0}, "what": "one cell of amorphous Al₀.₈Be₀.₂O₁.₄", "formula": "Al44Be11O77", "method": "Quenched from the melt with the learned potential PET-MAD, which also gave the vibrations, and relaxed with its cell in r²SCAN (our DFT code). The gap with vibrations is from one snapshot, so its difference from the gap at rest is noisy. A gap is at Γ. It passes over one filled level for every 20 anions, and up to as many empty ones that are spread over fewer than ten atoms. Our DFT code is version 0.2.0, and VASP is version 6.6.1, in our patched build r10. PET-MAD gives forces in two ways, as the gradient of its energy and by a quicker direct prediction, which needn't agree with it. This cell was quenched with the gradient, and the glasses in the method's own check against measurements with the direct forces. The optical permittivity is from r²SCAN in VASP.", "check_against_measurements": {"summary": "Barriers for holes were compared with 18 photoemission values from three groups, mostly of simple oxides on GaN. A change of insulator within one group's values was 0.63 eV off, against 1.03 eV for predicting no change, but among the metal oxides alone it was hardly better than predicting no change. Barriers for electrons failed the same check (1.6 eV off, no better than no change), and oxynitrides, the interface's own dipole and the other properties are unchecked.", "properties": {"barrier for holes": {"bar": "missed, with an error in a change of 0.63 eV, where 0.5 was allowed and predicting no change gives 1.03", "least_change_taken_as_resolved": "0.65 eV"}}, "failed": {"barrier for electrons": "an error in a change of 1.63 eV, against a bar of 0.50 and 1.60 for predicting no change"}}, "known_limit": "Against 12 measured cases on GaN and SiC, ten of this method's conduction edges were within about 0.8 eV, as often high as low. MgO's was about 3 eV too low, and that of an oxide of Al and Ti 1.5 eV too high. So a change in the barrier for electrons between insulators was no better than predicting none.", "caveats": ["By our own rule, a cell is partly crystallised if its cations' strongest Bragg peak is over half a perfect crystal's. Glassy ones have 0.15 to 0.4 of it, and some lie between.", "The hybrid's gaps of these glasses can miss those of real films by about 2 eV either way. Silica's is 9.9 eV against a measured 8.9 (Afanas'ev and Stesmans, 2000), and MgO's barriers on GaN are 2.3 eV for holes and 0.1 for electrons, against a measured 1.2 and 2.8 (Supardan and colleagues, 2019)."], "quench_ps": 14.4, "partly_crystallised": false, "density_g_cm3": 2.893, "optical_permittivity_zz": 2.674, "gap_ev": {"r2scan": 4.5, "hse06": 5.595, "dielectric_dependent_pbe0": 7.589, "dielectric_dependent_pbe0_with_vibrations": 7.22}, "cations": {"Al": {"anions_around": 4.477, "median_bond_angstrom": 1.803}, "Be": {"anions_around": 3.727, "median_bond_angstrom": 1.637}}, "largest_force_left_ev_angstrom": 0.053, "structure_from_learned_potential": {"lattice_angstrom": [[11.312, 0.0, 0.0], [0.0, 11.312, 0.0], [0.0, 0.0, 11.312]], "sites_fractional": [["Al", 0.6226, 0.2167, 0.6995], ["Al", 0.3392, 0.7019, 0.3371], ["O", 0.2489, 0.4052, 0.5646], ["O", 0.8974, 0.3847, 0.2276], ["O", 0.9604, 0.6586, 0.8329], ["O", 0.5469, 0.073, 0.6868], ["Be", 0.993, 0.6542, 0.3444], ["Al", 0.3847, 0.7917, 0.5755], ["Al", 0.2498, 0.9158, 0.7863], ["O", 0.2744, 0.5859, 0.4166], ["O", 0.4502, 0.8959, 0.2193], ["Al", 0.9049, 0.8701, 0.3608], ["O", 0.3942, 0.9293, 0.8395], ["Be", 0.12, 0.9126, 0.3836], ["O", 0.3769, 0.8244, 0.4262], ["O", 0.9164, 0.2416, 0.3933], ["Al", 0.2139, 0.0306, 0.5766], ["O", 0.01, 0.0093, 0.3483], ["Al", 0.1237, 0.0503, 0.2168], ["O", 0.2568, 0.0584, 0.1203], ["O", 0.9215, 0.8209, 0.5184], ["O", 0.0829, 0.7075, 0.6403], ["O", 0.0055, 0.3846, 0.5914], ["Al", 0.9807, 0.1173, 0.4605], ["O", 0.9797, 0.4955, 0.0033], ["O", 0.7207, 0.4974, 0.0744], ["O", 0.4469, 0.154, 0.2392], ["Be", 0.6632, 0.0074, 0.3784], ["Al", 0.9386, 0.9257, 0.0703], ["O", 0.4812, 0.3948, 0.1289], ["O", 0.1148, 0.3625, 0.3535], ["Be", 0.2226, 0.7514, 0.9572], ["Al", 0.396, 0.9747, 0.365], ["O", 0.2667, 0.4526, 0.9738], ["O", 0.8658, 0.2795, 0.0169], ["Al", 0.589, 0.3713, 0.4577], ["Be", 0.0062, 0.2962, 0.2842], ["Al", 0.0223, 0.5607, 0.6023], ["Al", 0.115, 0.1753, 0.7972], ["Be", 0.8114, 0.7305, 0.2076], ["O", 0.256, 0.7678, 0.2277], ["O", 0.8731, 0.448, 0.7956], ["Al", 0.5723, 0.6683, 0.6112], ["Al", 0.3783, 0.497, 0.5102], ["O", 0.676, 0.787, 0.2007], ["Al", 0.1237, 0.324, 0.5037], ["Al", 0.6335, 0.5885, 0.9886], ["Al", 0.5277, 0.4517, 0.7439], ["O", 0.2325, 0.9757, 0.3147], ["Al", 0.2509, 0.2921, 0.9517], ["O", 0.2762, 0.4982, 0.2174], ["Be", 0.2599, 0.4244, 0.1096], ["O", 0.6357, 0.2283, 0.064], ["O", 0.3987, 0.2311, 0.9771], ["Al", 0.1101, 0.7549, 0.1827], ["O", 0.5709, 0.3127, 0.8085], ["O", 0.8994, 0.0598, 0.5786], ["O", 0.8996, 0.6928, 0.1023], ["O", 0.8524, 0.6834, 0.3373], ["O", 0.7505, 0.1066, 0.8519], ["O", 0.8669, 0.8653, 0.9423], ["Al", 0.7104, 0.9376, 0.1708], ["O", 0.7735, 0.2439, 0.6677], ["Al", 0.7938, 0.579, 0.7547], ["Al", 0.7865, 0.6055, 0.4671], ["Be", 0.9928, 0.5162, 0.8572], ["Al", 0.8208, 0.922, 0.5718], ["Al", 0.3699, 0.541, 0.9025], ["O", 0.4186, 0.6393, 0.5785], ["O", 0.78, 0.9441, 0.7193], ["Be", 0.0742, 0.7209, 0.7758], ["Al", 0.3479, 0.1846, 0.1263], ["O", 0.5407, 0.0067, 0.4309], ["O", 0.5341, 0.708, 0.0345], ["O", 0.9123, 0.0722, 0.0352], ["O", 0.1537, 0.811, 0.844], ["O", 0.5227, 0.4926, 0.9212], ["O", 0.6647, 0.6884, 0.4965], ["Al", 0.3018, 0.9084, 0.1572], ["O", 0.4584, 0.429, 0.3845], ["O", 0.047, 0.1878, 0.197], ["O", 0.1786, 0.0492, 0.7367], ["Be", 0.0267, 0.5986, 0.0846], ["Al", 0.521, 0.9324, 0.7498], ["Al", 0.875, 0.7109, 0.9506], ["Be", 0.05, 0.8108, 0.5615], ["O", 0.2211, 0.2891, 0.7895], ["O", 0.6574, 0.289, 0.3255], ["O", 0.5246, 0.8188, 0.6449], ["O", 0.0627, 0.5996, 0.2285], ["Al", 0.1567, 0.5142, 0.3301], ["O", 0.3494, 0.6882, 0.8832], ["O", 0.7449, 0.6488, 0.8935], ["Al", 0.7358, 0.9421, 0.8833], ["O", 0.3463, 0.0745, 0.5006], ["Al", 0.9978, 0.1997, 0.0499], ["O", 0.3695, 0.4773, 0.7607], ["O", 0.0404, 0.5706, 0.4442], ["Al", 0.7645, 0.1498, 0.004], ["O", 0.4654, 0.6401, 0.2636], ["O", 0.7407, 0.4521, 0.4421], ["O", 0.1215, 0.9191, 0.519], ["O", 0.7679, 0.9391, 0.4251], ["Al", 0.843, 0.1054, 0.7208], ["O", 0.2968, 0.8942, 0.6415], ["Al", 0.2288, 0.4261, 0.7197], ["O", 0.0483, 0.7946, 0.3305], ["Al", 0.5943, 0.1949, 0.2172], ["Al", 0.4456, 0.8064, 0.9352], ["O", 0.9687, 0.199, 0.7586], ["O", 0.7003, 0.9981, 0.0325], ["Al", 0.4926, 0.1036, 0.5396], ["O", 0.3172, 0.84, 0.0227], ["O", 0.1199, 0.1661, 0.5238], ["O", 0.1018, 0.5098, 0.7534], ["O", 0.8624, 0.5914, 0.6101], ["O", 0.2382, 0.2938, 0.1154], ["O", 0.8585, 0.8917, 0.2049], ["O", 0.5975, 0.868, 0.8684], ["O", 0.5728, 0.2344, 0.5447], ["O", 0.1164, 0.1961, 0.951], ["Al", 0.5283, 0.3281, 0.9913], ["Al", 0.5263, 0.7577, 0.184], ["O", 0.123, 0.691, 0.0375], ["Al", 0.8558, 0.4246, 0.0777], ["Al", 0.9027, 0.3317, 0.6977], ["O", 0.6354, 0.5716, 0.7192], ["O", 0.0817, 0.9131, 0.1309], ["Al", 0.804, 0.3426, 0.3463], ["O", 0.6746, 0.0612, 0.2542], ["Al", 0.4315, 0.483, 0.2422], ["O", 0.5143, 0.439, 0.5868]]}, "structure_after_r2scan": {"lattice_angstrom": [[11.079, -0.099, 0.19], [-0.099, 11.071, 0.222], [0.19, 0.222, 11.792]], "sites_fractional": [["Al", 0.6259, 0.2229, 0.6857], ["Al", 0.3437, 0.7199, 0.3302], ["O", 0.2501, 0.4169, 0.5746], ["O", 0.903, 0.3829, 0.2276], ["O", 0.9545, 0.6613, 0.8196], ["O", 0.5511, 0.0777, 0.6807], ["Be", 0.9939, 0.6658, 0.3389], ["Al", 0.4087, 0.8173, 0.5499], ["Al", 0.2655, 0.903, 0.7614], ["O", 0.2685, 0.5941, 0.4001], ["O", 0.4937, 0.8883, 0.1678], ["Al", 0.8917, 0.8708, 0.3642], ["O", 0.4139, 0.9054, 0.803], ["Be", 0.1092, 0.9217, 0.3999], ["O", 0.3877, 0.8485, 0.4039], ["O", 0.9119, 0.2412, 0.3974], ["Al", 0.2062, 0.0385, 0.5776], ["O", 0.9942, 0.0075, 0.362], ["Al", 0.1234, 0.0427, 0.225], ["O", 0.2679, 0.0522, 0.1354], ["O", 0.9064, 0.8124, 0.5224], ["O", 0.0819, 0.6899, 0.6267], ["O", 0.0148, 0.3953, 0.6026], ["Al", 0.9731, 0.115, 0.4686], ["O", 0.9706, 0.5185, 0.0059], ["O", 0.715, 0.4822, 0.0842], ["O", 0.4328, 0.1394, 0.2607], ["Be", 0.6527, 0.0104, 0.3835], ["Al", 0.9241, 0.9093, 0.0822], ["O", 0.4706, 0.3541, 0.1639], ["O", 0.1179, 0.3606, 0.362], ["Be", 0.2302, 0.7501, 0.9444], ["Al", 0.3767, 0.024, 0.3743], ["O", 0.2665, 0.4433, 0.9769], ["O", 0.8756, 0.2786, 0.0229], ["Al", 0.587, 0.3847, 0.4524], ["Be", 0.0081, 0.2887, 0.2894], ["Al", 0.0068, 0.5611, 0.5775], ["Al", 0.1215, 0.1646, 0.8057], ["Be", 0.8132, 0.7406, 0.2094], ["O", 0.2724, 0.7931, 0.2171], ["O", 0.88, 0.4462, 0.7985], ["Al", 0.5666, 0.6548, 0.5974], ["Al", 0.3695, 0.5141, 0.5027], ["O", 0.6781, 0.7613, 0.1896], ["Al", 0.128, 0.3292, 0.5099], ["Al", 0.6375, 0.5727, 0.9904], ["Al", 0.5317, 0.4525, 0.724], ["O", 0.218, 0.0034, 0.3417], ["Al", 0.2528, 0.281, 0.9571], ["O", 0.2666, 0.4904, 0.2105], ["Be", 0.244, 0.4213, 0.1065], ["O", 0.6386, 0.2218, 0.0771], ["O", 0.4025, 0.2266, 0.9938], ["Al", 0.1214, 0.7698, 0.1816], ["O", 0.576, 0.3189, 0.7837], ["O", 0.8948, 0.0522, 0.5881], ["O", 0.9071, 0.7176, 0.099], ["O", 0.8526, 0.6923, 0.3361], ["O", 0.7662, 0.0968, 0.8633], ["O", 0.8699, 0.8651, 0.9406], ["Al", 0.6699, 0.9267, 0.1759], ["O", 0.7824, 0.2406, 0.6703], ["Al", 0.7987, 0.5821, 0.7569], ["Al", 0.7849, 0.6076, 0.4616], ["Be", 0.994, 0.5206, 0.8599], ["Al", 0.8048, 0.9187, 0.5732], ["Al", 0.3784, 0.529, 0.9058], ["O", 0.4056, 0.6583, 0.5614], ["O", 0.746, 0.9436, 0.7128], ["Be", 0.0951, 0.682, 0.7624], ["Al", 0.3465, 0.1928, 0.1434], ["O", 0.5295, 0.0251, 0.4408], ["O", 0.5352, 0.6894, 0.0221], ["O", 0.9075, 0.064, 0.0496], ["O", 0.1707, 0.7883, 0.8206], ["O", 0.5219, 0.4689, 0.9478], ["O", 0.6533, 0.6786, 0.4783], ["Al", 0.3412, 0.9129, 0.1278], ["O", 0.4461, 0.4286, 0.3902], ["O", 0.0435, 0.1808, 0.2038], ["O", 0.1867, 0.0446, 0.7353], ["Be", 0.0289, 0.6172, 0.0859], ["Al", 0.5631, 0.9228, 0.7351], ["Al", 0.8823, 0.7058, 0.9474], ["Be", 0.0376, 0.8061, 0.5664], ["O", 0.2253, 0.2893, 0.7988], ["O", 0.6519, 0.2913, 0.3277], ["O", 0.5464, 0.8183, 0.6262], ["O", 0.0642, 0.6128, 0.2254], ["Al", 0.1501, 0.5167, 0.3229], ["O", 0.3539, 0.6777, 0.8937], ["O", 0.7498, 0.6352, 0.8979], ["Al", 0.7346, 0.9384, 0.9033], ["O", 0.3369, 0.111, 0.5056], ["Al", 0.0021, 0.1882, 0.0601], ["O", 0.3801, 0.4811, 0.7646], ["O", 0.0262, 0.5664, 0.43], ["Al", 0.7687, 0.1422, 0.0122], ["O", 0.4569, 0.6326, 0.255], ["O", 0.7422, 0.4531, 0.4341], ["O", 0.1073, 0.9231, 0.5321], ["O", 0.7556, 0.942, 0.4336], ["Al", 0.8421, 0.0979, 0.7254], ["O", 0.3072, 0.9076, 0.6159], ["Al", 0.2333, 0.4331, 0.7283], ["O", 0.0555, 0.8, 0.3362], ["Al", 0.5867, 0.1966, 0.2285], ["Al", 0.4544, 0.8014, 0.9195], ["O", 0.9763, 0.1923, 0.7601], ["O", 0.6931, 0.9904, 0.0405], ["Al", 0.4862, 0.1177, 0.5484], ["O", 0.3259, 0.8562, 0.9975], ["O", 0.1094, 0.1707, 0.5307], ["O", 0.1217, 0.5256, 0.7858], ["O", 0.8494, 0.5834, 0.6053], ["O", 0.2252, 0.2869, 0.1159], ["O", 0.8392, 0.8928, 0.2168], ["O", 0.605, 0.8581, 0.8708], ["O", 0.5693, 0.2537, 0.546], ["O", 0.12, 0.1781, 0.9555], ["Al", 0.5286, 0.324, 0.0224], ["Al", 0.5325, 0.7329, 0.1605], ["O", 0.1339, 0.7048, 0.0403], ["Al", 0.8586, 0.4214, 0.0841], ["Al", 0.9101, 0.3295, 0.7076], ["O", 0.6336, 0.5813, 0.7222], ["O", 0.0713, 0.9188, 0.1395], ["Al", 0.8032, 0.3423, 0.3445], ["O", 0.6606, 0.0559, 0.2587], ["Al", 0.4173, 0.4724, 0.25], ["O", 0.5205, 0.474, 0.5735]]}, "run_times": ["r²SCAN and HSE06 on the channel's crystal in our DFT code (4 atoms): 11 s on 16 vCPUs (Intel Xeon).", "melt and quench of the insulator on the channel with PET-MAD, 10 runs (309 atoms): 724 to 2,104 s each on 16 vCPUs (AMD EPYC, Intel Xeon).", "r²SCAN relaxation of the stack in our DFT code, 10 runs (399 atoms): 314 to 657 s each on 16 vCPUs (AMD EPYC, Intel Xeon).", "melt, quench and vibrations of the glass with PET-MAD, on its energy's gradient, 6 runs (132 atoms): 3,872 to 4,116 s each on 4 vCPUs (Intel Xeon).", "r²SCAN relaxation of the glass in our DFT code, 6 runs (132 atoms): 118 to 235 s each on 16 vCPUs (AMD EPYC).", "levels of the glass in our DFT code, once with HSE06 and twice with dielectric-dependent PBE0, 6 runs (132 atoms): 149 to 251 s each on 16 vCPUs (AMD EPYC, Intel Xeon)."]}